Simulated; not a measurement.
{"formula": "Mn3Co4Ga", "space_group": "I4/mmm", "property": "surface energy and work function", "of": {"face": "(1 0 1)", "terminations": ["Co, with Mn at 0.45 Å, Co at 0.92 Å and Mn at 1.40 Å beneath it as cut", "Ga, with Co at 0.49 Å beneath it as cut"]}, "method": {"name": "r²SCAN on a slab", "program": "dft", "known_error": "In our r²SCAN tests on four faces of Fe and Ni, work functions were 0.25 to 1.0 eV too low, and Fe's mean surface energy matched measurement; other magnets' are untested."}, "notes": ["The slab was started in the crystal's magnetic order, and no other was tried at the face.", "The surface stress is rough: in our test on one face of a metal, it went from 0.8 to 1.9 N/m with the mesh and the thickness.", "The moments are sizes, for each element's outermost atoms, however deep those lie. Each is within a sphere whose radius is about 0.4 of its atom's shortest bond, so a change in that bond at the face changes the value by that alone.", "The cut breaks 24.8 Mn–Co (2.43 to 2.48 Å), 16.5 Co–Co (2.83 Å), 16.5 Co–Ga (2.48 Å), 12.4 Mn–Ga (2.83 to 2.84 Å) and 8.3 Mn–Mn (2.83 Å) bonds per nm², for the two new faces together.", "The slab's two sides differ, so its energy and stress are their means, and any pair of numbers is in the order of the terminations.", "The slab is bare and stoichiometric. A learned potential (PET-OMat) chose its cut and starting positions, from which r²SCAN relaxed it, with its middle held. A reconstruction may have been missed, and no other thickness was tried.", "The remaining notes are on the crystal's structure and ground state.", "r²SCAN puts the magnetic metals Cr, Fe and Co too low in energy beside many of their compounds, so one that has been made can seem unstable, most of all where that element is among its competing phases.", "r²SCAN can give a metal moments that are too large, or that the real one lacks, and can choose the wrong order.", "r²SCAN's large moments on Mn made several metals' volumes over 5% too large in our tests."], "structure": {"cell": {"a": 4.003, "c": 11.417}, "sites": [["Mn", "2a", 0, 0, 0], ["Mn", "4e", 0, 0, 0.2513], ["Co", "8g", 0, 0.5, 0.1286], ["Ga", "2b", 0, 0, 0.5]], "relaxed_in": "r²SCAN", "starting_structure": "a calculated one from the Alexandria database", "slab": {"atoms": 24, "thickness_A": 11.3, "surface_cell": {"a": 4.0, "b": 6.37, "gamma": 108.3}}}, "values": {"mean_surface_energy_J_per_m2": 2.46, "work_function_eV": [4.26, 4.73], "mean_tensile_surface_stress_averaged_over_directions_N_per_m": -0.8, "outer_atoms_move_out_from_slab_middle_A": [{"Co": -0.1}, {"Ga": -0.07}], "moment_within_spheres_of_topmost_atoms_μB": [{"Co": 2.04, "Mn": 3.65}, {"Co": 1.66, "Mn": 3.49}], "their_moment_within_spheres_in_the_crystal_μB": [{"Co": 1.0, "Mn": 2.84}, {"Co": 1.0, "Mn": 2.84}]}, "ground_state": {"method": "r²SCAN", "program": "dft", "energy_above_hull_meV_per_atom": 46, "magnetic_order": "ferromagnetic"}, "notes_on_the_results": {"notes": ["Another cut of this face gives 2.43 J/m², as the mean of its two sides.", "Another cut of this face gives 2.46 J/m²."]}, "run_times": {"this_property": ["The learned potential PET-OMat, first guess at the structure, which DFT may not use (8 atoms): 8 s on 4 vCPUs (Intel Xeon).", "The learned potential PET-OMat, screening and relaxations of candidate slabs, 3 runs (at most 96 atoms): from 26 s (1 face) to 2.1 min (14 faces) on 16 vCPUs, summing to 3.0 min.", "r²SCAN relaxation in a fixed cell (16 atoms, 81 k-points, spin-polarised, cell with vacuum, 7 steps): 97 s on 4 vCPUs (Intel Xeon 6975P-C).", "r²SCAN relaxation in a fixed cell (32 atoms, 49 k-points, spin-polarised, cell with vacuum, 5 steps): 63 s on 16 vCPUs (AMD EPYC).", "r²SCAN single point, 3 runs (spin-polarised): from 67 s (8 atoms, 2,352 k-points) to 2.1 min (8 atoms, 2,300 k-points) on 4 vCPUs, summing to 4.5 min.", "r²SCAN single point (32 atoms, 100 k-points, spin-polarised, cell with vacuum): 95 s on 16 vCPUs (AMD EPYC).", "r²SCAN relaxation in a fixed cell, 3 runs (spin-polarised, cell with vacuum): from 2.5 min (24 atoms, 81 k-points, 7 steps) to 15 min (48 atoms, 30 k-points, 9 steps) on 16 vCPUs (AMD EPYC), summing to 20 min.", "r²SCAN single point, 6 runs (spin-polarised): from 53 s (8 atoms, 3,528 k-points) to 7.7 min (48 atoms, 63 k-points, cell with vacuum) on 16 vCPUs (AMD EPYC), summing to 17 min.", "Together these used 12 vCPU-hours.", "These runs were for 5 cuts of its faces together."]}}